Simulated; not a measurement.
{"property": "XPS core-level shifts at a defect", "host": "4H-SiC", "formula": "SiC", "space_group": "P6_3mc", "defect": "an interstitial C", "symbol": "C_i(+2)", "charge": 2, "series": ["Core-level shifts of the host's atoms around native defects in 4H-SiC"], "method": "Every value is calculated by DFT, and not measured, in the plane-wave PAW program VASP 6.6.1. The cell has 160 sites, on a lattice from r²SCAN in our DFT code, with one mean-value k-point, a cutoff of 410 eV and the PAW files C and Si_GW. The start is the lowest state of this charge in an earlier search of many sites, shapes and spins, in r²SCAN and HSE06. Its relaxation is in the meta-GGA r²SCAN, as a closed shell. That state's bonds, charges and core levels are used to choose at most three atoms, within 5.5 Å of the defect. On that structure, r²SCAN, the screened hybrid HSE06 and the GGA PBEsol give each one's binding energy as the difference of two total energies (ΔSCF), without and with a whole core hole. Its electron leaves the cell, the valence electrons relax, and the atoms and the other core electrons are held. The hole has no spin, and there is no spin–orbit coupling. Such an energy holds a constant of the PAW file, so only its shift is given, from a reference in the same supercell. Our own code aligns each cell with the perfect one by its far atoms' core levels, and takes out the potential of a charged defect's images, as Kumagai and Oba's point charges (Phys. Rev. B 89, 195205) in the crystal's calculated static permittivity. Bader charges are from critic2, with the smooth valence density summed in the whole density's basins, so they can differ from all-electron ones. The warm-ups start from neutral atoms' density, which in a charged cell draws a harmless warning from VASP's mixer (BRMIX).", "definitions": "A positive shift is to a higher binding energy. It's that between two peaks of one sample, with one Fermi level, in the limit of few defects. A defect that moves the Fermi level also moves all the peaks together, which isn't counted. A charged defect's own potential is counted, with no screening by free carriers or by a nearby defect of the other sign. The initial-state part is from the Kohn–Sham core level in the ground state, and the screening part is the rest, which is negative where the electrons screen the hole better than at the reference. The final state is the one that an SCF with a closed shell reached, and there are no satellites, widths or intensities. Few atoms lie beside a dilute defect, so a shift doesn't show that its peak could be seen. A small v is a vacancy.", "lab_check": "This method missed its lab check, whose mark was a mean miss of 25%. On 36 shifts of a host's atom with one or two known bonds changed, r²SCAN's mean miss was 0.63 eV, or 56% of the measured shifts' mean size (59% in HSE06 and 52% in PBEsol). Of the 34 that were measured at 0.3 eV or more, it gave 33 the right sign and 1 almost no shift, but it gave the smaller shift of Si–H in silicon the wrong sign. All are lines of O, C, Si, Ge or As, so no metal's line was checked, and none was measured at a lone defect in a bulk crystal. They are of the same bond at a surface, at an interface or in a film, where its strain, screening and charge differ. Our shift was too large in 13 of the 14 where our defect was charged (mostly O–H), and too small in 15 of the 22 where it was neutral. On 6 shifts between two forms of a guest, mostly in heavily doped or implanted samples, r²SCAN's mean miss was 2.55 eV (89%), with every sign right. Most of that miss is from two shifts in SiO₂ between forms of opposite charge, which it made about 2.5 times too large.", "known_error": "In our tests in r²SCAN, a cell about twice as large moved 35 shifts at 16 charged defects by a mean 0.02 eV (1.5% of their mean size) and at most 0.08, and 12 shifts at 6 neutral ones by a mean 0.04 eV (6%) and at most 0.15, at a deep defect in silicon. A cutoff of 600 eV with harder PAW files for the light elements moved 20 shifts by a mean 0.01 eV (0.7%). Like atoms' core levels in the perfect cells differ by up to 0.04 eV, and mostly by under 0.01, so a shift of under 0.1 eV means little. Searching 61 defects again, with three times the random moves, found a lower state at 7 of their 183 stable charges (4%).", "notes": ["In our tests on a few gas molecules, the frozen core of this PAW file for Si made Si 2p shifts about 10% larger than all-electron ΔSCF's in PySCF with bonds to F or Cl, and about 20% with bonds to O."], "lines": [{"line": "C 1s", "atom": "C1", "which": "part of the defect itself, on no site of C's own or sharing one", "neighbours_in_r²SCAN": "1 C at 1.27 Å and 2 Si at 1.88 to 1.89 Å", "against": "the mean line of C's sites in the perfect crystal", "no_value": {"r²SCAN": "With the core hole, the far atoms feel about half of the usual charge or less, by a rough test of ours. So unless a filled defect level is only polarised, the valence band may have given the defect much of an electron, leaving a hole spread over the cell, whose energy this cell can't give."}}, {"line": "Si 2p", "atom": "Si4", "which": "of the Si at and around the defect, the one with the largest initial-state shift, which is on or near a site of its own, 1.9 Å from the nearest part of the defect", "neighbours_in_r²SCAN": "4 C at 1.84 to 1.89 Å", "against": "the line of Si on the same kind of site in the perfect crystal", "shift_eV": {"r²SCAN": 1.27, "HSE06": 1.34, "PBEsol": 1.19}, "shift_from_the_mean_line_of_all_its_sites_eV": {"r²SCAN": 1.26, "HSE06": 1.32, "PBEsol": 1.17}, "agreement_between_methods": "The three methods agree on the sign. They span 0.15 eV, or 12% of their mean size.", "parts_in_r²SCAN_eV": {"initial_state": 1.29, "screening": -0.02}, "alignment_and_images_included_in_r²SCAN_eV": 0.71, "reference_sites_in_r²SCAN": [{"is_this_atom's": true, "share": 0.5, "neighbours": "4 C at 1.88 to 1.89 Å", "Bader_charge_e": 2.74, "shift_from_the_mean_eV": -0.02}, {"share": 0.5, "neighbours": "4 C at 1.89 to 1.90 Å", "Bader_charge_e": 2.73, "shift_from_the_mean_eV": 0.02}]}], "structure_in_r²SCAN": {"shape": "One C lies 0.65 Å from a 4-fold site of C, with 1 C at 1.27 Å and 2 Si at 1.88 to 1.89 Å. Of the host's other atoms, these have drawn apart: Si–C from 1.89 to 2.63 Å and Si–C from 1.89 to 2.62 Å. The site of C that holds C and C is of kind 2 of 2, which has 4 Si at 1.89 Å in the perfect crystal.", "largest_force_eV_per_Å": 0.02, "triplet_above_the_closed_shell_at_this_structure_and_k_point_eV": 1.65, "nearest_and_most_shifted_atoms": {"columns": "atom, x, y and z (Å from the defect's middle), and initial-state shift (eV; C 1s and Si 2p) from its own site in the perfect crystal, or for one of the defect's own atoms from its reference", "rows": ["C1 0.000 0.000 0.000 +3.00", "C2 -0.898 -0.522 0.725 +2.93", "Si3 1.353 0.780 1.052 +1.25", "Si4 -0.393 -0.227 -1.838 +1.29", "Si5 -2.249 0.714 1.143 +1.23", "Si6 -0.504 -2.310 1.142 +1.23", "C7 1.143 -1.171 -2.181 +0.91", "C8 -0.442 1.576 -2.181 +0.91", "C9 1.121 2.473 0.375 +0.91", "C10 2.702 -0.268 0.375 +0.92", "Si11 2.666 -0.255 -1.524 +0.74", "Si12 1.113 2.436 -1.525 +0.74", "C13 -1.977 -1.142 -2.126 +0.99", "C14 -1.989 2.388 0.391 +1.00", "C15 1.077 -2.919 0.391 +1.00", "C16 1.098 0.632 2.892 +1.01"]}, "primitive_cell_Å": ["3.0779 0.0000 0.0000", "-1.5390 2.6655 0.0000", "0.0000 0.0000 10.0772"], "supercell_matrix": [[0, 4, 0], [2, -1, -1], [-5, -2, 0]], "nearest_image_Å": 12.3}, "run_times": ["r²SCAN relaxation in VASP, with core levels and a triplet's single point (161 atoms): 472 s on 16 vCPUs (AMD EPYC).", "r²SCAN relaxation of the perfect cell in VASP, with core levels and Bader charges (160 atoms): 369 s on 16 vCPUs (AMD EPYC).", "r²SCAN single point in VASP, and its Bader charges in critic2, 2 runs (160 to 161 atoms): 170 to 228 s each on 16 vCPUs (AMD EPYC).", "r²SCAN single points without a core hole and with each, in VASP, from a semilocal warm-up, 3 runs (160 to 161 atoms): 379 to 752 s each on 16 vCPUs (AMD EPYC).", "HSE06 single point without a core hole, in VASP, from a semilocal warm-up, 2 runs (160 to 161 atoms): 417 to 651 s each on 16 vCPUs (AMD EPYC, Intel Xeon).", "HSE06 single point with a core hole, in VASP, from a semilocal warm-up, 3 runs (160 to 161 atoms): 397 to 531 s each on 16 vCPUs (AMD EPYC).", "PBEsol single points without a core hole and with each, in VASP, from a semilocal warm-up, 2 runs (160 to 161 atoms): 191 to 211 s each on 16 vCPUs (AMD EPYC).", "PBEsol single point without a core hole, in VASP, from a semilocal warm-up (160 atoms): 72 s on 16 vCPUs (AMD EPYC)."]}